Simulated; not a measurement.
{"material": "amorphous Ti₀.₈Be₀.₂O₁.₁N₀.₄₇ on GaN", "family": "amorphous insulators on GaN and silicon carbide", "design": {"channel": "GaN", "host": "Ti", "guest": "Be", "share": 0.2, "nitrogen": 0.3}, "what": "one periodic stack of amorphous Ti₀.₈Be₀.₂O₁.₁N₀.₄₇ and GaN(0001), with two interfaces", "formula": "Be9Ga120Ti37H18N144O56", "method": "Quenched from the melt with the learned potential PET-MAD, and partly relaxed in r²SCAN with the channel's inner planes held. The barriers use this stack's line-up, HSE06 edges for the channel, and dielectric-dependent PBE0 edges for the vibrating glass. The channel is two mirrored halves, whose backs are capped with hydrogen and face each other across a gap.", "check_against_measurements": {"summary": "Barriers for holes were compared with 18 photoemission values from three groups, mostly of simple oxides on GaN. A change of insulator within one group's values was 0.63 eV off, against 1.03 eV for predicting no change, but among the metal oxides alone it was hardly better than predicting no change. Barriers for electrons failed the same check (1.6 eV off, no better than no change), and oxynitrides, the interface's own dipole and the other properties are unchecked.", "properties": {"barrier for holes": {"bar": "missed, with an error in a change of 0.63 eV, where 0.5 was allowed and predicting no change gives 1.03", "least_change_taken_as_resolved": "0.65 eV"}}, "failed": {"barrier for electrons": "an error in a change of 1.63 eV, against a bar of 0.50 and 1.60 for predicting no change"}}, "known_limit": "Against 12 measured cases on GaN and SiC, ten of this method's conduction edges were within about 0.8 eV, as often high as low. MgO's was about 3 eV too low, and that of an oxide of Al and Ti 1.5 eV too high. So a change in the barrier for electrons between insulators was no better than predicting none.", "caveats": ["By our own rule, a cell is partly crystallised if its cations' strongest Bragg peak is over half a perfect crystal's. Glassy ones have 0.15 to 0.4 of it, and some lie between.", "The hybrid's gaps of these glasses can miss those of real films by about 2 eV either way. Silica's is 9.9 eV against a measured 8.9 (Afanas'ev and Stesmans, 2000), and MgO's barriers on GaN are 2.3 eV for holes and 0.1 for electrons, against a measured 1.2 and 2.8 (Supardan and colleagues, 2019)."], "against_photoemission": "This very pair wasn't compared. In the check's TiO₂ on GaN, the insulator's conduction edge over the channel's valence edge is 0.53 eV above one group's measured value, and the barrier for holes is 0.34 eV above one group's measured value. Nitrogen moves the valence edge, and this design may miss by another amount.", "quench_ps": 13.8, "partly_crystallised": false, "strongest_bragg_peak_of_the_cations": 0.18, "barriers_ev": {"electrons": 0.388, "holes": -0.305}, "r2scan_gap_at_one_k_point_ev": 1.742, "largest_force_left_ev_angstrom": 0.131, "structure_from_learned_potential": {"lattice_angstrom": [[9.567, 5.524, 0.0], [-9.567, 5.524, 0.0], [0.0, 0.0, 44.504]], "sites_fractional": [["Ga", 0.996, 0.5004, 0.629], ["Ga", 0.1653, 0.8367, 0.6289], ["Ga", 0.999, 0.998, 0.631], ["Ga", 0.1567, 0.3284, 0.6311], ["Ga", 0.3255, 0.6607, 0.6314], ["Ga", 0.3346, 0.17, 0.6304], ["Ga", 0.4936, 0.498, 0.6287], ["Ga", 0.6636, 0.8328, 0.6285], ["Ga", 0.4962, 0.9963, 0.6303], ["Ga", 0.6672, 0.3271, 0.6303], ["Ga", 0.8284, 0.6652, 0.628], ["Ga", 0.8275, 0.1623, 0.6315], ["N", 0.1644, 0.6683, 0.616], ["N", 0.3323, 0.0023, 0.6158], ["N", 0.1658, 0.1661, 0.6165], ["N", 0.3233, 0.4946, 0.6153], ["N", 0.4924, 0.8289, 0.616], ["N", 0.5031, 0.3339, 0.6163], ["N", 0.6624, 0.6645, 0.615], ["N", 0.8323, 0.9994, 0.616], ["N", 0.6633, 0.1608, 0.6155], ["N", 0.8277, 0.4975, 0.6155], ["N", 0.9971, 0.8319, 0.6154], ["N", 0.9909, 0.3309, 0.616], ["Ga", 0.1671, 0.667, 0.572], ["Ga", 0.3338, 0.0008, 0.5719], ["Ga", 0.1668, 0.1669, 0.5724], ["Ga", 0.3314, 0.4994, 0.5719], ["Ga", 0.4984, 0.8325, 0.5721], ["Ga", 0.5008, 0.3333, 0.5721], ["Ga", 0.666, 0.6663, 0.5714], ["Ga", 0.8336, 0.0005, 0.5722], ["Ga", 0.6668, 0.1659, 0.5719], ["Ga", 0.8324, 0.4993, 0.5717], ["Ga", 1.0, 0.8337, 0.5716], ["Ga", 0.9987, 0.3326, 0.5721], ["N", 0.0, 0.5, 0.5577], ["N", 0.1667, 0.8333, 0.5577], ["N", 0.0, 0.0, 0.5577], ["N", 0.1667, 0.3333, 0.5577], ["N", 0.3333, 0.6667, 0.5577], ["N", 0.3333, 0.1667, 0.5577], ["N", 0.5, 0.5, 0.5577], ["N", 0.6667, 0.8333, 0.5577], ["N", 0.5, 0.0, 0.5577], ["N", 0.6667, 0.3333, 0.5577], ["N", 0.8333, 0.6667, 0.5577], ["N", 0.8333, 0.1667, 0.5577], ["Ga", 0.0, 0.5, 0.5137], ["Ga", 0.1667, 0.8333, 0.5137], ["Ga", 0.0, 0.0, 0.5137], ["Ga", 0.1667, 0.3333, 0.5137], ["Ga", 0.3333, 0.6667, 0.5137], ["Ga", 0.3333, 0.1667, 0.5137], ["Ga", 0.5, 0.5, 0.5137], ["Ga", 0.6667, 0.8333, 0.5137], ["Ga", 0.5, 0.0, 0.5137], ["Ga", 0.6667, 0.3333, 0.5137], ["Ga", 0.8333, 0.6667, 0.5137], ["Ga", 0.8333, 0.1667, 0.5137], ["N", 0.1667, 0.6667, 0.4993], ["N", 0.3333, 1.0, 0.4993], ["N", 0.1667, 0.1667, 0.4993], ["N", 0.3333, 0.5, 0.4993], ["N", 0.5, 0.8333, 0.4993], ["N", 0.5, 0.3333, 0.4993], ["N", 0.6667, 0.6667, 0.4993], ["N", 0.8333, 1.0, 0.4993], ["N", 0.6667, 0.1667, 0.4993], ["N", 0.8333, 0.5, 0.4993], ["N", 0.0, 0.8333, 0.4993], ["N", 1.0, 0.3333, 0.4993], ["Ga", 0.1667, 0.6667, 0.4554], ["Ga", 0.3333, 1.0, 0.4554], ["Ga", 0.1667, 0.1667, 0.4554], ["Ga", 0.3333, 0.5, 0.4554], ["Ga", 0.5, 0.8333, 0.4554], ["Ga", 0.5, 0.3333, 0.4554], ["Ga", 0.6667, 0.6667, 0.4554], ["Ga", 0.8333, 1.0, 0.4554], ["Ga", 0.6667, 0.1667, 0.4554], ["Ga", 0.8333, 0.5, 0.4554], ["Ga", 0.0, 0.8333, 0.4554], ["Ga", 1.0, 0.3333, 0.4554], ["N", 0.0, 0.5, 0.441], ["N", 0.1667, 0.8333, 0.441], ["N", 0.0, 0.0, 0.441], ["N", 0.1667, 0.3333, 0.441], ["N", 0.3333, 0.6667, 0.441], ["N", 0.3333, 0.1667, 0.441], ["N", 0.5, 0.5, 0.441], ["N", 0.6667, 0.8333, 0.441], ["N", 0.5, 0.0, 0.441], ["N", 0.6667, 0.3333, 0.441], ["N", 0.8333, 0.6667, 0.441], ["N", 0.8333, 0.1667, 0.441], ["Ga", 0.0, 0.5, 0.397], ["Ga", 0.1667, 0.8333, 0.397], ["Ga", 0.0, 0.0, 0.397], ["Ga", 0.1667, 0.3333, 0.397], ["Ga", 0.3333, 0.6667, 0.397], ["Ga", 0.3333, 0.1667, 0.397], ["Ga", 0.5, 0.5, 0.397], ["Ga", 0.6667, 0.8333, 0.397], ["Ga", 0.5, 0.0, 0.397], ["Ga", 0.6667, 0.3333, 0.397], ["Ga", 0.8333, 0.6667, 0.397], ["Ga", 0.8333, 0.1667, 0.397], ["N", 0.1667, 0.6667, 0.3826], ["N", 0.3333, 1.0, 0.3826], ["N", 0.1667, 0.1667, 0.3826], ["N", 0.3333, 0.5, 0.3826], ["N", 0.5, 0.8333, 0.3826], ["N", 0.5, 0.3333, 0.3826], ["N", 0.6667, 0.6667, 0.3826], ["N", 0.8333, 1.0, 0.3826], ["N", 0.6667, 0.1667, 0.3826], ["N", 0.8333, 0.5, 0.3826], ["N", 0.0, 0.8333, 0.3826], ["N", 1.0, 0.3333, 0.3826], ["H", 0.3333, 1.0, 0.3597], ["H", 0.1667, 0.1667, 0.3597], ["H", 0.3333, 0.5, 0.3597], ["H", 0.5, 0.8333, 0.3597], ["H", 0.6667, 0.6667, 0.3597], ["H", 0.6667, 0.1667, 0.3597], ["H", 0.8333, 0.5, 0.3597], ["H", 0.0, 0.8333, 0.3597], ["H", 1.0, 0.3333, 0.3597], ["Ga", 0.0042, 0.5031, 0.001], ["Ga", 0.1738, 0.8388, 0.9984], ["Ga", 0.0064, 0.0039, 0.0006], ["Ga", 0.1663, 0.3373, 0.0006], ["Ga", 0.3381, 0.6738, 0.0003], ["Ga", 0.3334, 0.1733, 0.9979], ["Ga", 0.5047, 0.5048, 0.9972], ["Ga", 0.6735, 0.8387, 0.0033], ["Ga", 0.5036, 0.0112, 0.0018], ["Ga", 0.6743, 0.3438, 0.9989], ["Ga", 0.8407, 0.6737, 0.004], ["Ga", 0.8342, 0.1712, 0.9982], ["N", 0.1713, 0.672, 0.0145], ["N", 0.3335, 0.0072, 0.0141], ["N", 0.1685, 0.1723, 0.0147], ["N", 0.3374, 0.5045, 0.0129], ["N", 0.5043, 0.8416, 0.0149], ["N", 0.5036, 0.338, 0.0126], ["N", 0.669, 0.6675, 0.0152], ["N", 0.8408, 0.0085, 0.014], ["N", 0.6731, 0.177, 0.0143], ["N", 0.8392, 0.5048, 0.0153], ["N", 0.0087, 0.8394, 0.0156], ["N", 0.9994, 0.3342, 0.0147], ["Ga", 0.1672, 0.6677, 0.0583], ["Ga", 0.3325, 0.001, 0.058], ["Ga", 0.1673, 0.1674, 0.0583], ["Ga", 0.3343, 0.5004, 0.0577], ["Ga", 0.5, 0.8343, 0.0587], ["Ga", 0.5004, 0.3338, 0.0572], ["Ga", 0.666, 0.6656, 0.0588], ["Ga", 0.8354, 0.0023, 0.0583], ["Ga", 0.6684, 0.1687, 0.0582], ["Ga", 0.8339, 0.4996, 0.0588], ["Ga", 0.0022, 0.8347, 0.0589], ["Ga", 0.9995, 0.3328, 0.0583], ["N", 0.0, 0.5, 0.0727], ["N", 0.1667, 0.8333, 0.0727], ["N", 0.0, 0.0, 0.0727], ["N", 0.1667, 0.3333, 0.0727], ["N", 0.3333, 0.6667, 0.0727], ["N", 0.3333, 0.1667, 0.0727], ["N", 0.5, 0.5, 0.0727], ["N", 0.6667, 0.8333, 0.0727], ["N", 0.5, 0.0, 0.0727], ["N", 0.6667, 0.3333, 0.0727], ["N", 0.8333, 0.6667, 0.0727], ["N", 0.8333, 0.1667, 0.0727], ["Ga", 0.0, 0.5, 0.1167], ["Ga", 0.1667, 0.8333, 0.1167], ["Ga", 0.0, 0.0, 0.1167], ["Ga", 0.1667, 0.3333, 0.1167], ["Ga", 0.3333, 0.6667, 0.1167], ["Ga", 0.3333, 0.1667, 0.1167], ["Ga", 0.5, 0.5, 0.1167], ["Ga", 0.6667, 0.8333, 0.1167], ["Ga", 0.5, 0.0, 0.1167], ["Ga", 0.6667, 0.3333, 0.1167], ["Ga", 0.8333, 0.6667, 0.1167], ["Ga", 0.8333, 0.1667, 0.1167], ["N", 0.1667, 0.6667, 0.1311], ["N", 0.3333, 1.0, 0.1311], ["N", 0.1667, 0.1667, 0.1311], ["N", 0.3333, 0.5, 0.1311], ["N", 0.5, 0.8333, 0.1311], ["N", 0.5, 0.3333, 0.1311], ["N", 0.6667, 0.6667, 0.1311], ["N", 0.8333, 1.0, 0.1311], ["N", 0.6667, 0.1667, 0.1311], ["N", 0.8333, 0.5, 0.1311], ["N", 0.0, 0.8333, 0.1311], ["N", 1.0, 0.3333, 0.1311], ["Ga", 0.1667, 0.6667, 0.1751], ["Ga", 0.3333, 1.0, 0.1751], ["Ga", 0.1667, 0.1667, 0.1751], ["Ga", 0.3333, 0.5, 0.1751], ["Ga", 0.5, 0.8333, 0.1751], ["Ga", 0.5, 0.3333, 0.1751], ["Ga", 0.6667, 0.6667, 0.1751], ["Ga", 0.8333, 1.0, 0.1751], ["Ga", 0.6667, 0.1667, 0.1751], ["Ga", 0.8333, 0.5, 0.1751], ["Ga", 0.0, 0.8333, 0.1751], ["Ga", 1.0, 0.3333, 0.1751], ["N", 0.0, 0.5, 0.1895], ["N", 0.1667, 0.8333, 0.1895], ["N", 0.0, 0.0, 0.1895], ["N", 0.1667, 0.3333, 0.1895], ["N", 0.3333, 0.6667, 0.1895], ["N", 0.3333, 0.1667, 0.1895], ["N", 0.5, 0.5, 0.1895], ["N", 0.6667, 0.8333, 0.1895], ["N", 0.5, 0.0, 0.1895], ["N", 0.6667, 0.3333, 0.1895], ["N", 0.8333, 0.6667, 0.1895], ["N", 0.8333, 0.1667, 0.1895], ["Ga", 0.0, 0.5, 0.2334], ["Ga", 0.1667, 0.8333, 0.2334], ["Ga", 0.0, 0.0, 0.2334], ["Ga", 0.1667, 0.3333, 0.2334], ["Ga", 0.3333, 0.6667, 0.2334], ["Ga", 0.3333, 0.1667, 0.2334], ["Ga", 0.5, 0.5, 0.2334], ["Ga", 0.6667, 0.8333, 0.2334], ["Ga", 0.5, 0.0, 0.2334], ["Ga", 0.6667, 0.3333, 0.2334], ["Ga", 0.8333, 0.6667, 0.2334], ["Ga", 0.8333, 0.1667, 0.2334], ["N", 0.1667, 0.6667, 0.2478], ["N", 0.3333, 1.0, 0.2478], ["N", 0.1667, 0.1667, 0.2478], ["N", 0.3333, 0.5, 0.2478], ["N", 0.5, 0.8333, 0.2478], ["N", 0.5, 0.3333, 0.2478], ["N", 0.6667, 0.6667, 0.2478], ["N", 0.8333, 1.0, 0.2478], ["N", 0.6667, 0.1667, 0.2478], ["N", 0.8333, 0.5, 0.2478], ["N", 0.0, 0.8333, 0.2478], ["N", 1.0, 0.3333, 0.2478], ["H", 0.3333, 1.0, 0.2707], ["H", 0.1667, 0.1667, 0.2707], ["H", 0.3333, 0.5, 0.2707], ["H", 0.5, 0.8333, 0.2707], ["H", 0.6667, 0.6667, 0.2707], ["H", 0.6667, 0.1667, 0.2707], ["H", 0.8333, 0.5, 0.2707], ["H", 0.0, 0.8333, 0.2707], ["H", 1.0, 0.3333, 0.2707], ["N", 0.6913, 0.8367, 0.7727], ["Ti", 0.3701, 0.9325, 0.9318], ["Ti", 0.7595, 0.4155, 0.8083], ["O", 0.3893, 0.4227, 0.823], ["Be", 0.2623, 0.4849, 0.8946], ["O", 0.0797, 0.9378, 0.8083], ["N", 0.8298, 0.1254, 0.861], ["Ti", 0.4318, 0.0457, 0.8356], ["O", 0.8427, 0.8175, 0.724], ["N", 0.9925, 0.6781, 0.7164], ["N", 0.8213, 0.3388, 0.8373], ["O", 0.4537, 0.8471, 0.7651], ["O", 0.1095, 0.261, 0.8334], ["Be", 0.5485, 0.5347, 0.833], ["Be", 0.6361, 0.3115, 0.9306], ["Ti", 0.5336, 0.7727, 0.9401], ["Ti", 0.9658, 0.1282, 0.6912], ["O", 0.5248, 0.8736, 0.8574], ["Ti", 0.9806, 0.3042, 0.9314], ["Ti", 0.6498, 0.144, 0.6949], ["N", 0.7612, 0.8619, 0.8621], ["Ti", 0.9365, 0.0205, 0.8826], ["O", 0.5614, 0.9353, 0.9245], ["O", 0.3531, 0.6994, 0.9585], ["O", 0.2512, 0.074, 0.7259], ["O", 0.2967, 0.8528, 0.7195], ["O", 0.0263, 0.4951, 0.96], ["Ti", 0.1063, 0.5963, 0.8108], ["O", 0.8277, 0.4147, 0.7294], ["N", 0.0849, 0.0262, 0.8606], ["Be", 0.4991, 0.1763, 0.8971], ["Be", 0.0207, 0.5259, 0.8885], ["Ti", 0.7555, 0.2397, 0.8737], ["O", 0.8722, 0.6832, 0.9624], ["O", 0.555, 0.6857, 0.8235], ["O", 0.7065, 0.3997, 0.9582], ["N", 0.4608, 0.4956, 0.6705], ["N", 0.2649, 0.8944, 0.8479], ["N", 0.9907, 0.1199, 0.7335], ["Ti", 0.1616, 0.1203, 0.8217], ["Ti", 0.4411, 0.3132, 0.799], ["Ti", 0.837, 0.5068, 0.6936], ["N", 0.3203, 0.3887, 0.908], ["O", 0.9936, 0.538, 0.6697], ["O", 0.6823, 0.8363, 0.9626], ["Ti", 0.8178, 0.0249, 0.7609], ["Ti", 0.9392, 0.2574, 0.8234], ["Be", 0.3931, 0.1314, 0.7456], ["O", 0.3066, 0.6925, 0.8171], ["N", 0.0962, 0.3005, 0.6723], ["O", 0.5937, 0.5681, 0.8672], ["N", 0.0694, 0.4223, 0.7979], ["Ti", 0.2332, 0.4019, 0.801], ["N", 0.9901, 0.9859, 0.6735], ["O", 0.1329, 0.3216, 0.9589], ["O", 0.5514, 0.1649, 0.864], ["Ti", 0.2041, 0.2396, 0.9323], ["Ti", 0.457, 0.7193, 0.7913], ["O", 0.0186, 0.6467, 0.9116], ["O", 0.3581, 0.0485, 0.9082], ["Ti", 0.9531, 0.8195, 0.6947], ["N", 0.2868, 0.3539, 0.7187], ["N", 0.3537, 0.1559, 0.8217], ["O", 0.6473, 0.1933, 0.9147], ["O", 0.5639, 0.0184, 0.8123], ["Ti", 0.276, 0.7343, 0.8618], ["O", 0.364, 0.5519, 0.7754], ["Ti", 0.7825, 0.7024, 0.8812], ["Ti", 0.0147, 0.5801, 0.7492], ["Ti", 0.4956, 0.671, 0.6874], ["Ti", 0.7117, 0.9701, 0.8374], ["O", 0.1772, 0.864, 0.6716], ["N", 0.0915, 0.6027, 0.8538], ["O", 0.3074, 0.2021, 0.9582], ["N", 0.2216, 0.2424, 0.7831], ["O", 0.834, 0.6671, 0.6707], ["O", 0.5367, 0.6575, 0.7253], ["Ti", 0.1684, 0.6861, 0.6967], ["Ti", 0.3383, 0.007, 0.6945], ["O", 0.5642, 0.6897, 0.9078], ["Ti", 0.0751, 0.862, 0.8452], ["O", 0.815, 0.1789, 0.9556], ["O", 0.5297, 0.3241, 0.9105], ["O", 0.3648, 0.1887, 0.6724], ["O", 0.6968, 0.5481, 0.7634], ["Ti", 0.1478, 0.6444, 0.9353], ["N", 0.0143, 0.1753, 0.9114], ["N", 0.8376, 0.0966, 0.7999], ["O", 0.3851, 0.0201, 0.7684], ["O", 0.6339, 0.4464, 0.7064], ["O", 0.8019, 0.1247, 0.6748], ["O", 0.2974, 0.774, 0.905], ["O", 0.8978, 0.3682, 0.8981], ["O", 0.6159, 0.4478, 0.8189], ["Ti", 0.5342, 0.7158, 0.8659], ["O", 0.0294, 0.979, 0.9597], ["O", 0.1648, 0.7184, 0.7709], ["O", 0.52, 0.5274, 0.9557], ["N", 0.4992, 0.0198, 0.6729], ["O", 0.5108, 0.0568, 0.9618], ["O", 0.7382, 0.5774, 0.9131], ["O", 0.6376, 0.8101, 0.6692], ["Be", 0.6492, 0.0914, 0.9401], ["O", 0.3442, 0.5973, 0.8698], ["Ti", 0.6485, 0.3833, 0.7467], ["Ti", 0.4371, 0.3575, 0.6966], ["Be", 0.7748, 0.5498, 0.9444], ["Ti", 0.6917, 0.7071, 0.7482], ["O", 0.8991, 0.7036, 0.8535], ["Ti", 0.1854, 0.1921, 0.7416], ["Ti", 0.2057, 0.4473, 0.6981], ["O", 0.9237, 0.5532, 0.79], ["O", 0.4486, 0.2924, 0.7543], ["O", 0.7157, 0.3155, 0.6713], ["O", 0.1388, 0.4935, 0.9091], ["O", 0.923, 0.8615, 0.9061], ["O", 0.518, 0.1553, 0.7207], ["Be", 0.3121, 0.8481, 0.7577], ["Ti", 0.5136, 0.4822, 0.9157], ["N", 0.3056, 0.6389, 0.6753], ["Ti", 0.0088, 0.83, 0.9404], ["Ti", 0.5699, 0.064, 0.7724], ["N", 0.6508, 0.2712, 0.7803], ["N", 0.1284, 0.5383, 0.7227], ["O", 0.6979, 0.0749, 0.7399], ["N", 0.1833, 0.8319, 0.9543]]}, "structure_after_r2scan": {"lattice_angstrom": [[9.567, 5.524, 0.0], [-9.567, 5.524, 0.0], [0.0, 0.0, 44.504]], "sites_fractional": [["Ga", 0.9958, 0.4994, 0.6294], ["Ga", 0.165, 0.8351, 0.6291], ["Ga", 0.999, 0.9961, 0.6316], ["Ga", 0.1559, 0.3264, 0.6314], ["Ga", 0.3255, 0.6593, 0.6316], ["Ga", 0.3346, 0.1686, 0.6309], ["Ga", 0.4926, 0.4965, 0.6294], ["Ga", 0.6639, 0.8319, 0.629], ["Ga", 0.496, 0.9955, 0.6302], ["Ga", 0.6674, 0.3266, 0.6301], ["Ga", 0.8281, 0.664, 0.6288], ["Ga", 0.8275, 0.1612, 0.6317], ["N", 0.1644, 0.667, 0.6161], ["N", 0.3319, 0.0012, 0.6158], ["N", 0.1657, 0.1644, 0.6167], ["N", 0.3229, 0.4931, 0.6155], ["N", 0.4929, 0.8276, 0.6161], ["N", 0.5026, 0.3331, 0.6165], ["N", 0.6619, 0.6632, 0.6154], ["N", 0.8327, 0.9986, 0.6163], ["N", 0.6638, 0.1602, 0.6155], ["N", 0.8282, 0.4974, 0.6155], ["N", 0.9965, 0.8301, 0.6157], ["N", 0.9908, 0.3299, 0.6162], ["Ga", 0.1671, 0.6669, 0.5722], ["Ga", 0.3336, 0.0007, 0.572], ["Ga", 0.1667, 0.1667, 0.5727], ["Ga", 0.3313, 0.4991, 0.5721], ["Ga", 0.4985, 0.8324, 0.5723], ["Ga", 0.5006, 0.3333, 0.5723], ["Ga", 0.666, 0.6662, 0.5718], ["Ga", 0.8337, 0.0004, 0.5724], ["Ga", 0.6668, 0.1657, 0.572], ["Ga", 0.8326, 0.4995, 0.5718], ["Ga", 0.9998, 0.8335, 0.5719], ["Ga", 0.9987, 0.3325, 0.5724], ["N", 0.0, 0.5, 0.5577], ["N", 0.1667, 0.8333, 0.5577], ["N", 0.0, 0.0, 0.5577], ["N", 0.1667, 0.3333, 0.5577], ["N", 0.3333, 0.6667, 0.5577], ["N", 0.3333, 0.1667, 0.5577], ["N", 0.5, 0.5, 0.5577], ["N", 0.6667, 0.8333, 0.5577], ["N", 0.5, 0.0, 0.5577], ["N", 0.6667, 0.3333, 0.5577], ["N", 0.8333, 0.6667, 0.5577], ["N", 0.8333, 0.1667, 0.5577], ["Ga", 0.0, 0.5, 0.5137], ["Ga", 0.1667, 0.8333, 0.5137], ["Ga", 0.0, 0.0, 0.5137], ["Ga", 0.1667, 0.3333, 0.5137], ["Ga", 0.3333, 0.6667, 0.5137], ["Ga", 0.3333, 0.1667, 0.5137], ["Ga", 0.5, 0.5, 0.5137], ["Ga", 0.6667, 0.8333, 0.5137], ["Ga", 0.5, 0.0, 0.5137], ["Ga", 0.6667, 0.3333, 0.5137], ["Ga", 0.8333, 0.6667, 0.5137], ["Ga", 0.8333, 0.1667, 0.5137], ["N", 0.1667, 0.6667, 0.4993], ["N", 0.3333, 1.0, 0.4993], ["N", 0.1667, 0.1667, 0.4993], ["N", 0.3333, 0.5, 0.4993], ["N", 0.5, 0.8333, 0.4993], ["N", 0.5, 0.3333, 0.4993], ["N", 0.6667, 0.6667, 0.4993], ["N", 0.8333, 1.0, 0.4993], ["N", 0.6667, 0.1667, 0.4993], ["N", 0.8333, 0.5, 0.4993], ["N", 0.0, 0.8333, 0.4993], ["N", 1.0, 0.3333, 0.4993], ["Ga", 0.1667, 0.6667, 0.4554], ["Ga", 0.3333, 1.0, 0.4554], ["Ga", 0.1667, 0.1667, 0.4554], ["Ga", 0.3333, 0.5, 0.4554], ["Ga", 0.5, 0.8333, 0.4554], ["Ga", 0.5, 0.3333, 0.4554], ["Ga", 0.6667, 0.6667, 0.4554], ["Ga", 0.8333, 1.0, 0.4554], ["Ga", 0.6667, 0.1667, 0.4554], ["Ga", 0.8333, 0.5, 0.4554], ["Ga", 0.0, 0.8333, 0.4554], ["Ga", 1.0, 0.3333, 0.4554], ["N", 0.0, 0.5, 0.441], ["N", 0.1667, 0.8333, 0.441], ["N", 0.0, 0.0, 0.441], ["N", 0.1667, 0.3333, 0.441], ["N", 0.3333, 0.6667, 0.441], ["N", 0.3333, 0.1667, 0.441], ["N", 0.5, 0.5, 0.441], ["N", 0.6667, 0.8333, 0.441], ["N", 0.5, 0.0, 0.441], ["N", 0.6667, 0.3333, 0.441], ["N", 0.8333, 0.6667, 0.441], ["N", 0.8333, 0.1667, 0.441], ["Ga", 0.0, 0.5, 0.397], ["Ga", 0.1667, 0.8333, 0.397], ["Ga", 0.0, 0.0, 0.397], ["Ga", 0.1667, 0.3333, 0.397], ["Ga", 0.3333, 0.6667, 0.397], ["Ga", 0.3333, 0.1667, 0.397], ["Ga", 0.5, 0.5, 0.397], ["Ga", 0.6667, 0.8333, 0.397], ["Ga", 0.5, 0.0, 0.397], ["Ga", 0.6667, 0.3333, 0.397], ["Ga", 0.8333, 0.6667, 0.397], ["Ga", 0.8333, 0.1667, 0.397], ["N", 0.1667, 0.6667, 0.3826], ["N", 0.3333, 1.0, 0.3826], ["N", 0.1667, 0.1667, 0.3826], ["N", 0.3333, 0.5, 0.3826], ["N", 0.5, 0.8333, 0.3826], ["N", 0.5, 0.3333, 0.3826], ["N", 0.6667, 0.6667, 0.3826], ["N", 0.8333, 1.0, 0.3826], ["N", 0.6667, 0.1667, 0.3826], ["N", 0.8333, 0.5, 0.3826], ["N", 0.0, 0.8333, 0.3826], ["N", 1.0, 0.3333, 0.3826], ["H", 0.3333, 1.0, 0.3597], ["H", 0.1667, 0.1667, 0.3597], ["H", 0.3333, 0.5, 0.3597], ["H", 0.5, 0.8333, 0.3597], ["H", 0.6667, 0.6667, 0.3597], ["H", 0.6667, 0.1667, 0.3597], ["H", 0.8333, 0.5, 0.3597], ["H", 0.0, 0.8333, 0.3597], ["H", 1.0, 0.3333, 0.3597], ["Ga", 0.0042, 0.5012, 0.0011], ["Ga", 0.1737, 0.8365, 0.9983], ["Ga", 0.0063, 0.0016, 0.0005], ["Ga", 0.1653, 0.3347, 0.0003], ["Ga", 0.3382, 0.6716, 0.0005], ["Ga", 0.3333, 0.1713, 0.9983], ["Ga", 0.5047, 0.5025, 0.9979], ["Ga", 0.6725, 0.8364, 0.003], ["Ga", 0.5035, 0.0097, 0.0017], ["Ga", 0.6743, 0.3421, 0.9989], ["Ga", 0.8404, 0.6717, 0.0038], ["Ga", 0.8338, 0.1693, 0.9981], ["N", 0.1714, 0.6702, 0.0146], ["N", 0.3335, 0.0052, 0.0142], ["N", 0.1682, 0.1705, 0.0148], ["N", 0.3365, 0.5019, 0.013], ["N", 0.5043, 0.8402, 0.0149], ["N", 0.5038, 0.3361, 0.013], ["N", 0.6693, 0.6664, 0.0153], ["N", 0.8403, 0.0062, 0.0138], ["N", 0.673, 0.1754, 0.0144], ["N", 0.8392, 0.5032, 0.0154], ["N", 0.0086, 0.8375, 0.0156], ["N", 0.999, 0.3322, 0.0147], ["Ga", 0.1672, 0.6677, 0.0582], ["Ga", 0.3324, 0.0007, 0.0579], ["Ga", 0.1672, 0.1672, 0.0582], ["Ga", 0.3339, 0.5, 0.0576], ["Ga", 0.5, 0.8343, 0.0586], ["Ga", 0.5004, 0.3335, 0.0573], ["Ga", 0.6662, 0.6656, 0.0588], ["Ga", 0.8353, 0.0021, 0.0581], ["Ga", 0.6683, 0.1686, 0.0581], ["Ga", 0.8339, 0.4995, 0.0587], ["Ga", 0.0022, 0.8345, 0.0588], ["Ga", 0.9995, 0.3326, 0.0582], ["N", 0.0, 0.5, 0.0727], ["N", 0.1667, 0.8333, 0.0727], ["N", 0.0, 0.0, 0.0727], ["N", 0.1667, 0.3333, 0.0727], ["N", 0.3333, 0.6667, 0.0727], ["N", 0.3333, 0.1667, 0.0727], ["N", 0.5, 0.5, 0.0727], ["N", 0.6667, 0.8333, 0.0727], ["N", 0.5, 0.0, 0.0727], ["N", 0.6667, 0.3333, 0.0727], ["N", 0.8333, 0.6667, 0.0727], ["N", 0.8333, 0.1667, 0.0727], ["Ga", 0.0, 0.5, 0.1167], ["Ga", 0.1667, 0.8333, 0.1167], ["Ga", 0.0, 0.0, 0.1167], ["Ga", 0.1667, 0.3333, 0.1167], ["Ga", 0.3333, 0.6667, 0.1167], ["Ga", 0.3333, 0.1667, 0.1167], ["Ga", 0.5, 0.5, 0.1167], ["Ga", 0.6667, 0.8333, 0.1167], ["Ga", 0.5, 0.0, 0.1167], ["Ga", 0.6667, 0.3333, 0.1167], ["Ga", 0.8333, 0.6667, 0.1167], ["Ga", 0.8333, 0.1667, 0.1167], ["N", 0.1667, 0.6667, 0.1311], ["N", 0.3333, 1.0, 0.1311], ["N", 0.1667, 0.1667, 0.1311], ["N", 0.3333, 0.5, 0.1311], ["N", 0.5, 0.8333, 0.1311], ["N", 0.5, 0.3333, 0.1311], ["N", 0.6667, 0.6667, 0.1311], ["N", 0.8333, 1.0, 0.1311], ["N", 0.6667, 0.1667, 0.1311], ["N", 0.8333, 0.5, 0.1311], ["N", 0.0, 0.8333, 0.1311], ["N", 1.0, 0.3333, 0.1311], ["Ga", 0.1667, 0.6667, 0.1751], ["Ga", 0.3333, 1.0, 0.1751], ["Ga", 0.1667, 0.1667, 0.1751], ["Ga", 0.3333, 0.5, 0.1751], ["Ga", 0.5, 0.8333, 0.1751], ["Ga", 0.5, 0.3333, 0.1751], ["Ga", 0.6667, 0.6667, 0.1751], ["Ga", 0.8333, 1.0, 0.1751], ["Ga", 0.6667, 0.1667, 0.1751], ["Ga", 0.8333, 0.5, 0.1751], ["Ga", 0.0, 0.8333, 0.1751], ["Ga", 1.0, 0.3333, 0.1751], ["N", 0.0, 0.5, 0.1895], ["N", 0.1667, 0.8333, 0.1895], ["N", 0.0, 0.0, 0.1895], ["N", 0.1667, 0.3333, 0.1895], ["N", 0.3333, 0.6667, 0.1895], ["N", 0.3333, 0.1667, 0.1895], ["N", 0.5, 0.5, 0.1895], ["N", 0.6667, 0.8333, 0.1895], ["N", 0.5, 0.0, 0.1895], ["N", 0.6667, 0.3333, 0.1895], ["N", 0.8333, 0.6667, 0.1895], ["N", 0.8333, 0.1667, 0.1895], ["Ga", 0.0, 0.5, 0.2334], ["Ga", 0.1667, 0.8333, 0.2334], ["Ga", 0.0, 0.0, 0.2334], ["Ga", 0.1667, 0.3333, 0.2334], ["Ga", 0.3333, 0.6667, 0.2334], ["Ga", 0.3333, 0.1667, 0.2334], ["Ga", 0.5, 0.5, 0.2334], ["Ga", 0.6667, 0.8333, 0.2334], ["Ga", 0.5, 0.0, 0.2334], ["Ga", 0.6667, 0.3333, 0.2334], ["Ga", 0.8333, 0.6667, 0.2334], ["Ga", 0.8333, 0.1667, 0.2334], ["N", 0.1667, 0.6667, 0.2478], ["N", 0.3333, 1.0, 0.2478], ["N", 0.1667, 0.1667, 0.2478], ["N", 0.3333, 0.5, 0.2478], ["N", 0.5, 0.8333, 0.2478], ["N", 0.5, 0.3333, 0.2478], ["N", 0.6667, 0.6667, 0.2478], ["N", 0.8333, 1.0, 0.2478], ["N", 0.6667, 0.1667, 0.2478], ["N", 0.8333, 0.5, 0.2478], ["N", 0.0, 0.8333, 0.2478], ["N", 1.0, 0.3333, 0.2478], ["H", 0.3333, 1.0, 0.2707], ["H", 0.1667, 0.1667, 0.2707], ["H", 0.3333, 0.5, 0.2707], ["H", 0.5, 0.8333, 0.2707], ["H", 0.6667, 0.6667, 0.2707], ["H", 0.6667, 0.1667, 0.2707], ["H", 0.8333, 0.5, 0.2707], ["H", 0.0, 0.8333, 0.2707], ["H", 1.0, 0.3333, 0.2707], ["N", 0.6882, 0.8242, 0.7738], ["Ti", 0.3701, 0.9288, 0.9314], ["Ti", 0.7606, 0.4072, 0.8083], ["O", 0.3903, 0.4101, 0.823], ["Be", 0.2627, 0.4783, 0.895], ["O", 0.0798, 0.9268, 0.8094], ["N", 0.8322, 0.1157, 0.8612], ["Ti", 0.433, 0.0359, 0.8355], ["O", 0.841, 0.8159, 0.7256], ["N", 0.9918, 0.6744, 0.717], ["N", 0.8207, 0.3272, 0.8369], ["O", 0.4509, 0.8376, 0.7644], ["O", 0.1112, 0.2507, 0.8334], ["Be", 0.5471, 0.5234, 0.833], ["Be", 0.6378, 0.3074, 0.9305], ["Ti", 0.5302, 0.7677, 0.9394], ["Ti", 0.9655, 0.1238, 0.6914], ["O", 0.5283, 0.864, 0.8575], ["Ti", 0.98, 0.2959, 0.931], ["Ti", 0.6487, 0.1416, 0.6939], ["N", 0.7639, 0.8527, 0.862], ["Ti", 0.9379, 0.0138, 0.8825], ["O", 0.5611, 0.9316, 0.9244], ["O", 0.3531, 0.6944, 0.9588], ["O", 0.2547, 0.069, 0.7256], ["O", 0.2944, 0.8447, 0.7191], ["O", 0.0287, 0.4925, 0.9605], ["Ti", 0.1075, 0.5876, 0.8107], ["O", 0.8299, 0.4083, 0.729], ["N", 0.0893, 0.0204, 0.8615], ["Be", 0.5018, 0.1716, 0.8969], ["Be", 0.0206, 0.517, 0.8888], ["Ti", 0.7557, 0.2295, 0.8733], ["O", 0.8746, 0.6792, 0.9626], ["O", 0.5509, 0.6722, 0.8234], ["O", 0.709, 0.3958, 0.9581], ["N", 0.4581, 0.493, 0.6712], ["N", 0.268, 0.8879, 0.8494], ["N", 0.9938, 0.1163, 0.7332], ["Ti", 0.1653, 0.1101, 0.8224], ["Ti", 0.4458, 0.3036, 0.799], ["Ti", 0.8341, 0.5014, 0.694], ["N", 0.3212, 0.3835, 0.909], ["O", 0.9935, 0.5341, 0.67], ["O", 0.6767, 0.8275, 0.9625], ["Ti", 0.819, 0.0122, 0.7614], ["Ti", 0.9414, 0.2477, 0.8232], ["Be", 0.3954, 0.1245, 0.7455], ["O", 0.3065, 0.6874, 0.8175], ["N", 0.0983, 0.2961, 0.6727], ["O", 0.5974, 0.5618, 0.8667], ["N", 0.0725, 0.4133, 0.7986], ["Ti", 0.2334, 0.3884, 0.8011], ["N", 0.9885, 0.9798, 0.6741], ["O", 0.13, 0.3129, 0.9588], ["O", 0.5534, 0.155, 0.8641], ["Ti", 0.2045, 0.2322, 0.9324], ["Ti", 0.4565, 0.7108, 0.7913], ["O", 0.0169, 0.6376, 0.9116], ["O", 0.3589, 0.0448, 0.9078], ["Ti", 0.9487, 0.8133, 0.696], ["N", 0.2909, 0.3517, 0.7197], ["N", 0.3575, 0.1475, 0.8219], ["O", 0.6485, 0.1887, 0.9148], ["O", 0.5643, 0.0054, 0.8119], ["Ti", 0.2761, 0.7239, 0.8621], ["O", 0.3638, 0.5429, 0.7761], ["Ti", 0.7848, 0.6934, 0.8805], ["Ti", 0.0153, 0.5737, 0.7492], ["Ti", 0.4972, 0.6713, 0.6877], ["Ti", 0.7125, 0.9599, 0.8376], ["O", 0.178, 0.8584, 0.6714], ["N", 0.092, 0.5956, 0.8538], ["O", 0.3065, 0.1945, 0.9586], ["N", 0.2218, 0.2293, 0.7831], ["O", 0.832, 0.6633, 0.6714], ["O", 0.5349, 0.6524, 0.7254], ["Ti", 0.1655, 0.6765, 0.696], ["Ti", 0.3343, 0.9974, 0.6947], ["O", 0.5587, 0.6787, 0.9079], ["Ti", 0.0775, 0.8532, 0.8461], ["O", 0.8134, 0.1731, 0.9557], ["O", 0.5305, 0.3183, 0.9104], ["O", 0.3649, 0.1861, 0.6727], ["O", 0.6949, 0.5379, 0.7637], ["Ti", 0.1479, 0.6391, 0.9352], ["N", 0.0138, 0.1668, 0.9119], ["N", 0.8417, 0.0851, 0.8002], ["O", 0.3821, 0.0106, 0.7683], ["O", 0.634, 0.4409, 0.7066], ["O", 0.802, 0.1229, 0.6747], ["O", 0.2983, 0.7673, 0.9055], ["O", 0.8981, 0.3598, 0.8977], ["O", 0.6175, 0.4383, 0.8196], ["Ti", 0.5341, 0.7037, 0.8656], ["O", 0.0268, 0.9724, 0.9599], ["O", 0.1656, 0.7108, 0.7708], ["O", 0.5201, 0.5182, 0.9567], ["N", 0.4977, 0.0161, 0.6727], ["O", 0.5099, 0.0525, 0.9617], ["O", 0.7376, 0.5734, 0.9137], ["O", 0.6409, 0.8096, 0.6696], ["Be", 0.6487, 0.0875, 0.9402], ["O", 0.3435, 0.5885, 0.8702], ["Ti", 0.6489, 0.373, 0.747], ["Ti", 0.4373, 0.3534, 0.6968], ["Be", 0.7801, 0.546, 0.9443], ["Ti", 0.6888, 0.6968, 0.7488], ["O", 0.9022, 0.6923, 0.8535], ["Ti", 0.1866, 0.1852, 0.7416], ["Ti", 0.2127, 0.4437, 0.6979], ["O", 0.9252, 0.5416, 0.7893], ["O", 0.4496, 0.2845, 0.7541], ["O", 0.7132, 0.3128, 0.6708], ["O", 0.1393, 0.4867, 0.9094], ["O", 0.9252, 0.8543, 0.9057], ["O", 0.5222, 0.1474, 0.7215], ["Be", 0.3103, 0.8401, 0.7572], ["Ti", 0.5155, 0.4768, 0.9169], ["N", 0.3064, 0.6358, 0.6754], ["Ti", 0.0094, 0.8262, 0.94], ["Ti", 0.5654, 0.0467, 0.7719], ["N", 0.6489, 0.2616, 0.7808], ["N", 0.1306, 0.5315, 0.7223], ["O", 0.7007, 0.0641, 0.7417], ["N", 0.1835, 0.8271, 0.9543]]}, "definitions": "The barrier for holes is the channel's valence edge less the insulator's, and that for electrons is the insulator's conduction edge less the channel's. By our own rule, the glass's valence edge passes over one filled level for every 20 anions, which in oxides usually puts it 0.2 to 0.7 eV under the highest, and with nitrogen can put it further. Its conduction edge passes over up to as many empty levels that are spread over fewer than ten atoms.", "run_times": ["r²SCAN and HSE06 on the channel's crystal (4 atoms): 11 s on 16 vCPUs (Intel Xeon).", "melt, quench and vibrations of the glass with PET-MAD, 6 runs (113 atoms): 1,085 to 2,674 s each on 4 vCPUs (AMD EPYC, Intel Xeon).", "r²SCAN relaxation of the glass in the DFT code, 6 runs (113 atoms): 223 to 890 s each on 16 vCPUs (AMD EPYC, Intel Xeon).", "levels of the glass in the DFT code, once with HSE06 and twice with dielectric-dependent PBE0, 6 runs (113 atoms): 370 to 786 s each on 16 vCPUs (AMD EPYC, Intel Xeon).", "melt and quench of the insulator on the channel with PET-MAD, 10 runs (294 atoms): 917 to 1,589 s each on 16 vCPUs (AMD EPYC, Intel Xeon).", "r²SCAN relaxation of the stack in the DFT code, 10 runs (384 atoms): 327 to 1,769 s each on 16 vCPUs (Intel Xeon)."]}